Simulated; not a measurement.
{"material": "amorphous SiO₂/largely crystalline HfO₂ with an oxide layer of 75% Mg and 25% La", "family": "dipole layers between amorphous silica and largely crystalline hafnia", "design": {"dopant": "La", "codopant": "Mg", "share": 75}, "added_cations_1e14_per_cm2": {"La": 1.81, "Mg": 5.44}, "method": "Learned potentials made this structure. NEP89 quenched the two films, and PET-MAD relaxed them, and then, with every mass set to 25 u, melted the middle of the stack at 5000 K, held it at 3200 K for 4.5 ps, cooled it to 1400 K in 9 ps and then to 100 K, and relaxed it. r²SCAN at 500 eV (PAW, Γ point, dipole correction) then relaxed it for up to 12 steps, towards 0.12 eV/Å. Atoms tagged 0 stayed where the potentials put them, and those tagged 2 moved as one body. The undoped stacks' and crystalline oxides' values were calculated beforehand in the DFT code, with the same PAW files. A threshold shift is the vacuum step of a blank, which is the same stack with a layer of HfO₂, less this stack's.", "check_against_measurements": "This method missed its check: for six elements, differences between mean shifts were 0.32 V off, where 0.25 was allowed and predicting no change gives 0.44. That supports a large change's direction, and not its size. The other quantities are unchecked.", "limits": "There is no silicon channel, gate metal or fixed charge, and the layer was put at the interface by hand. The potentials have no explicit long-range electrostatics. PET-MAD's energies favour large dipoles more than r²SCAN's do, so it probably exaggerates differences between layers. The slab's free faces can set its gap. The melt's height is fixed by an assumed volume for each oxide, which the added thickness mostly repeats.", "note": "This is one small glass. Its step scatters from glass to glass by 0.6 to 1.2 V, depending on the layer, so only the mean of many is a prediction. A state's shares are as the DFT code divides it among the atoms, and another division would give other shares.", "zero_of_the_shifts": "The blank only adds HfO₂ to HfO₂, which should shift nothing, yet its vacuum step lies 0.26 ± 0.05 V from that of the stack with no layer, for an unknown cause. So the zero of these shifts is unsure by about that much, and those from the blank were mostly more negative than the measured ones.", "threshold_shift_of_all_cells_V": {"mean": -0.414, "standard_error": 0.083, "cells": 127, "mean_from_the_stack_with_no_layer": -0.152}, "r2SCAN": {"vacuum_step_hafnia_less_silica_eV": -1.221, "slab_gap_eV": 4.024, "highest_filled_state_shares": {"Si": 0.0, "O": 0.96, "Hf": 0.03, "Mg": 0.0, "La": 0.0}, "lowest_empty_state_shares": {"Si": 0.0, "O": 0.43, "Hf": 0.56, "Mg": 0.0, "La": 0.0}, "threshold_shift_V": -0.473, "largest_force_left_eV_per_angstrom": 0.071, "dopants": {"La": {"effective_coordination_number": 5.4, "oxygen_bond_angstrom": 2.45, "share_of_its_oxygens_on_Si": 0.69, "share_of_its_oxygens_on_Hf": 0.38}, "Mg": {"effective_coordination_number": 3.9, "oxygen_bond_angstrom": 2.014, "share_of_its_oxygens_on_Si": 0.52, "share_of_its_oxygens_on_Hf": 0.48}}, "Si_O_Si_bridges": 40, "oxygens_on_one_Si": 16, "O_O_bonds": 0}, "structure_from_the_learned_potentials": {"cell_angstrom": [10.5, 10.5, 29.0], "elements": "Si O O O O O Si O O O O O Si Si O Si O O O Si O O O Si O Si Si Si O O Si Si O Si Si Si O O O Si Si O Si O O Si O O O O O Si O Si O O O O Si O Si O Si O O O O O O O O O O O O O O O Hf Hf O O O O O Hf Hf Hf Hf O O O O O O O Hf O Hf Hf O Hf O Hf Hf O O O O O Hf O O O O O O Hf O O O Hf O O Hf Hf O Hf O O Hf O Hf Hf O Hf O O O O O O Hf Hf O O O Mg Mg O O O O O Mg O Mg Mg La La Mg", "tags": "11011111001111111000010010000111011000100000100000101010101000101110011111122212122121211121221121222221222111211212211212111112221221221112221111111111111111111", "positions_angstrom": [[6.939, 3.404, 12.94], [8.562, 9.376, 12.05], [5.498, 1.942, 8.055], [2.029, 5.963, 13.305], [8.019, 3.287, 11.755], [3.632, 7.641, 10.324], [2.492, 6.696, 9.713], [7.06, 1.824, 13.58], [8.62, 5.064, 6.955], [3.021, 6.167, 8.261], [2.186, 10.346, 11.894], [7.159, 2.32, 16.127], [5.036, 8.236, 10.917], [7.042, 1.105, 15.061], [4.066, 1.412, 12.711], [4.08, 2.958, 13.169], [2.156, 5.437, 10.687], [2.45, 4.68, 6.052], [6.457, 4.384, 8.284], [3.416, 8.642, 6.516], [3.221, 0.674, 7.695], [8.253, 5.742, 9.547], [1.993, 8.897, 7.312], [6.089, 3.212, 7.232], [1.68, 10.318, 14.564], [8.752, 9.887, 7.577], [2.376, 6.126, 6.746], [6.188, 8.374, 8.067], [5.011, 3.895, 6.229], [3.703, 1.414, 10.132], [1.833, 9.427, 13.239], [3.648, 0.464, 11.485], [9.232, 0.253, 6.278], [9.328, 8.243, 12.888], [8.707, 9.061, 15.693], [0.744, 7.982, 7.838], [3.233, 3.182, 8.047], [9.786, 8.64, 7.75], [1.114, 7.534, 9.373], [7.53, 5.58, 8.071], [8.826, 3.444, 6.856], [0.48, 1.343, 7.895], [0.002, 1.269, 6.335], [3.533, 9.895, 5.486], [9.047, 6.774, 12.262], [3.462, 3.5, 6.448], [7.404, 2.807, 6.385], [4.726, 8.61, 7.449], [8.807, 0.345, 8.896], [3.287, 2.171, 5.541], [2.596, 3.576, 12.703], [3.953, 1.818, 8.596], [7.398, 4.519, 14.001], [2.821, 0.724, 6.088], [10.282, 1.844, 14.206], [9.991, 2.781, 5.928], [5.817, 0.128, 15.404], [9.069, 2.975, 8.398], [1.724, 4.893, 12.156], [6.768, 6.92, 7.649], [9.789, 1.638, 8.955], [0.836, 6.633, 6.908], [2.931, 6.944, 14.268], [7.237, 9.408, 7.403], [4.715, 9.771, 11.338], [10.156, 2.089, 10.433], [8.747, 8.048, 14.427], [3.229, 7.18, 5.835], [1.272, 0.677, 5.574], [5.865, 7.269, 11.832], [5.39, 3.635, 12.463], [6.168, 8.444, 9.668], [0.75, 4.97, 18.981], [8.833, 6.127, 19.585], [8.92, 1.904, 19.904], [10.089, 5.484, 23.465], [2.032, 5.49, 23.504], [7.6, 3.742, 21.696], [0.433, 0.798, 15.853], [0.884, 0.235, 23.085], [0.718, 8.98, 19.354], [10.127, 3.734, 21.508], [2.033, 8.984, 23.505], [10.325, 7.13, 17.589], [4.834, 5.496, 23.446], [9.965, 10.498, 19.275], [3.465, 8.989, 21.97], [0.079, 3.204, 19.5], [9.822, 5.247, 16.991], [2.22, 7.108, 18.55], [4.835, 1.995, 23.448], [5.991, 8.534, 18.946], [10.126, 7.236, 21.508], [4.875, 7.241, 21.488], [1.056, 1.486, 19.444], [6.692, 0.517, 18.369], [8.717, 5.492, 21.992], [3.932, 8.471, 17.246], [8.717, 1.992, 21.992], [0.885, 7.237, 23.087], [7.602, 7.244, 21.697], [6.125, 0.244, 23.08], [4.834, 8.993, 23.444], [5.479, 9.792, 17.189], [0.886, 3.736, 23.087], [2.346, 0.236, 21.687], [4.874, 3.739, 21.492], [1.695, 10.376, 17.389], [3.526, 9.169, 19.878], [7.963, 5.833, 16.829], [6.127, 3.743, 23.079], [9.435, 3.48, 17.876], [1.929, 7.272, 15.499], [7.274, 5.494, 23.509], [3.628, 2.088, 19.848], [2.349, 3.739, 21.69], [10.09, 8.992, 23.464], [1.582, 8.346, 17.058], [6.575, 3.416, 18.929], [2.036, 1.985, 23.504], [9.502, 0.856, 17.525], [6.127, 7.244, 23.077], [5.74, 6.153, 18.211], [3.76, 5.472, 19.899], [4.207, 7.339, 19.033], [7.496, 7.122, 18.361], [4.198, 3.781, 17.372], [3.466, 1.988, 21.973], [7.277, 1.995, 23.514], [7.598, 0.245, 21.698], [4.676, 3.772, 19.248], [7.274, 8.995, 23.51], [3.465, 5.491, 21.972], [2.795, 0.366, 19.032], [2.346, 7.239, 21.685], [8.716, 8.994, 21.991], [8.504, 9.184, 19.865], [1.601, 2.392, 16.093], [7.577, 8.632, 16.801], [4.873, 0.242, 21.491], [10.094, 1.986, 23.461], [10.125, 0.232, 21.505], [0.38, 6.928, 19.52], [7.773, 2.158, 18.038], [10.3, 4.85, 15.159], [4.126, 0.739, 17.58], [3.032, 8.336, 13.395], [6.585, 10.069, 20.022], [7.58, 7.049, 10.964], [8.364, 0.083, 15.062], [10.242, 9.229, 16.177], [0.164, 4.446, 12.195], [0.402, 8.699, 12.934], [4.3, 6.289, 14.757], [9.305, 4.124, 10.565], [4.273, 3.079, 14.748], [9.216, 5.28, 13.556], [3.526, 2.257, 16.359], [9.224, 1.085, 12.37], [5.678, 4.928, 15.882], [0.949, 3.389, 14.514]]}, "structure_after_r2SCAN": {"cell_angstrom": [10.5, 10.5, 29.0], "elements": "Si O O O O O Si O O O O O Si Si O Si O O O Si O O O Si O Si Si Si O O Si Si O Si Si Si O O O Si Si O Si O O Si O O O O O Si O Si O O O O Si O Si O Si O O O O O O O O O O O O O O O Hf Hf O O O O O Hf Hf Hf Hf O O O O O O O Hf O Hf Hf O Hf O Hf Hf O O O O O Hf O O O O O O Hf O O O Hf O O Hf Hf O Hf O O Hf O Hf Hf O Hf O O O O O O Hf Hf O O O Mg Mg O O O O O Mg O Mg Mg La La Mg", "tags": "11011111001111111000010010000111011000100000100000101010101000101110011111122212122121211121221121222221222111211212211212111112221221221112221111111111111111111", "positions_angstrom": [[6.779, 3.608, 12.555], [8.338, 9.382, 11.734], [5.498, 1.942, 8.055], [1.894, 5.765, 13.319], [7.879, 3.359, 11.416], [3.66, 7.643, 10.318], [2.503, 6.746, 9.69], [6.861, 2.084, 13.281], [8.62, 5.064, 6.955], [3.021, 6.167, 8.261], [2.166, 10.504, 11.973], [7.018, 2.717, 15.803], [5.043, 8.257, 10.936], [6.806, 1.472, 14.791], [4.12, 1.494, 12.684], [4.021, 3.09, 12.927], [2.098, 5.494, 10.62], [2.45, 4.68, 6.052], [6.457, 4.384, 8.284], [3.416, 8.642, 6.516], [3.221, 0.674, 7.695], [8.272, 5.802, 9.516], [1.993, 8.897, 7.312], [6.089, 3.212, 7.232], [1.714, 10.244, 14.732], [8.752, 9.887, 7.577], [2.376, 6.126, 6.746], [6.188, 8.374, 8.067], [5.011, 3.895, 6.229], [3.712, 1.401, 10.125], [1.68, 9.577, 13.242], [3.651, 0.511, 11.512], [9.232, 0.253, 6.278], [9.168, 8.447, 12.741], [8.448, 9.421, 15.421], [0.744, 7.982, 7.838], [3.233, 3.182, 8.047], [9.786, 8.64, 7.75], [1.127, 7.586, 9.374], [7.53, 5.58, 8.071], [8.826, 3.444, 6.856], [0.48, 1.343, 7.895], [0.002, 1.269, 6.335], [3.533, 9.895, 5.486], [9.135, 6.954, 12.148], [3.462, 3.5, 6.448], [7.404, 2.807, 6.385], [4.726, 8.61, 7.449], [8.807, 0.345, 8.896], [3.287, 2.171, 5.541], [2.514, 3.52, 12.389], [3.953, 1.818, 8.596], [7.226, 4.754, 13.586], [2.821, 0.724, 6.088], [10.205, 1.953, 13.944], [9.991, 2.781, 5.928], [5.54, 0.572, 15.161], [9.069, 2.975, 8.398], [1.632, 4.857, 12.013], [6.768, 6.92, 7.649], [9.789, 1.638, 8.955], [0.836, 6.633, 6.908], [2.657, 6.943, 14.172], [7.237, 9.408, 7.403], [4.669, 9.772, 11.386], [10.17, 2.091, 10.419], [8.476, 8.318, 14.228], [3.229, 7.18, 5.835], [1.272, 0.677, 5.574], [5.909, 7.306, 11.83], [5.229, 3.778, 12.059], [6.156, 8.484, 9.664], [0.545, 5.527, 18.598], [8.63, 6.612, 19.369], [8.731, 2.421, 19.587], [9.899, 6.052, 23.164], [1.842, 6.058, 23.204], [7.41, 4.309, 21.396], [0.257, 1.134, 15.702], [0.694, 0.802, 22.784], [0.554, 9.525, 19.504], [9.937, 4.301, 21.207], [1.843, 9.551, 23.204], [10.103, 7.742, 17.376], [4.644, 6.064, 23.146], [9.885, 11.008, 19.005], [3.275, 9.556, 21.669], [-0.135, 3.79, 19.207], [9.72, 5.772, 16.742], [1.998, 7.742, 18.27], [4.645, 2.563, 23.147], [5.79, 9.014, 18.657], [9.936, 7.803, 21.208], [4.685, 7.808, 21.187], [0.867, 2.1, 19.187], [6.426, 1.041, 18.057], [8.527, 6.059, 21.692], [3.72, 8.878, 16.882], [8.527, 2.559, 21.691], [0.695, 7.804, 22.786], [7.412, 7.811, 21.396], [5.935, 0.812, 22.779], [4.644, 9.561, 23.143], [5.231, 10.253, 16.933], [0.696, 4.303, 22.786], [2.156, 0.804, 21.386], [4.684, 4.307, 21.191], [1.273, 10.747, 17.394], [3.388, 9.708, 19.576], [7.831, 6.314, 16.59], [5.937, 4.31, 22.779], [9.236, 4.004, 17.572], [1.611, 7.272, 15.37], [7.084, 6.061, 23.208], [3.474, 2.655, 19.544], [2.159, 4.307, 21.389], [9.9, 9.56, 23.163], [1.451, 8.783, 16.606], [6.41, 3.941, 18.541], [1.846, 2.553, 23.204], [9.304, 1.332, 17.201], [5.937, 7.811, 22.776], [5.547, 6.573, 18.029], [3.502, 6.018, 19.598], [3.998, 7.848, 18.738], [7.3, 7.562, 18.12], [4.026, 4.245, 17.075], [3.276, 2.556, 21.672], [7.087, 2.563, 23.214], [7.408, 0.813, 21.397], [4.525, 4.359, 18.936], [7.084, 9.562, 23.21], [3.275, 6.058, 21.671], [2.586, 0.909, 18.845], [2.156, 7.806, 21.384], [8.526, 9.562, 21.69], [8.326, 9.761, 19.552], [1.476, 2.697, 15.809], [7.334, 9.071, 16.552], [4.683, 0.809, 21.19], [9.904, 2.553, 23.16], [9.935, 0.8, 21.205], [0.221, 7.541, 19.257], [7.604, 2.624, 17.745], [10.058, 5.093, 14.958], [3.804, 1.139, 17.296], [2.635, 8.266, 13.2], [6.43, 10.575, 19.702], [7.617, 7.265, 10.871], [8.061, 0.386, 14.724], [9.999, 9.63, 15.824], [0.056, 4.471, 12.065], [0.116, 9.218, 12.894], [4.106, 6.522, 14.649], [9.282, 4.165, 10.398], [4.249, 3.405, 14.474], [9.073, 5.423, 13.326], [3.388, 2.705, 16.09], [8.975, 1.133, 12.204], [5.646, 5.242, 15.614], [0.702, 3.65, 14.274]]}, "run_times": ["melt and quench of 2 cells with the learned potential PET-MAD, 64 runs (161 atoms): 1,964 to 5,217 s each on 4 vCPUs (AMD EPYC, Intel Xeon).", "r²SCAN relaxation, 127 runs (161 atoms): 102 to 968 s each on 16 vCPUs (AMD EPYC, Intel Xeon).", "HSE06 single point, 4 runs (161 atoms): 380 to 702 s each on 16 vCPUs (AMD EPYC, Intel Xeon)."]}